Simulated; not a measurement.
{"formula": "TiNiSb", "space_group": "F-43m", "property": "relaxed structure and ground state", "method": {"name": "PBE0", "program": "dft", "in_general": "The crystal is relaxed with density functional theory in a plane-wave PAW code, using PBE0, a hybrid functional with a quarter of exact exchange, with spin. DFT starts from a learned potential's guess (PET-MAD or PET-OMat) where that lies near the starting structure, and from the starting structure too where the guess goes far. A few collinear magnetic orders are tried wherever a moment survives, and the relaxation keeps the starting symmetry unless such an order lowers it. All this is at 0 K, for perfectly ordered crystals, without zero-point energy, spin–orbit coupling, a Hubbard U or long-range dispersion forces. Here r²SCAN relaxes each crystal first and searches its magnetic orders. PBE0 then relaxes it again on a coarser k-mesh, and its energy is corrected to the usual mesh by the change that r²SCAN shows between the two. In HSE06, where we tested it, that leaves an error of about 2 meV per atom in an insulator, and up to 20 in a metal. Where both functionals give a crystal no moments and a gap of over 0.15 eV, and r²SCAN shows that the coarser mesh displaces its structure, that is corrected in the same way.", "caveats": ["Elemental Ni's magnetic order and energy are in doubt, since its d orbitals have several states. In our tests in HSE06, a ferromagnet of lower symmetry lay 0.05 eV per atom below the cubic one that was compared.", "In a magnetic alloy or element, PBE0 has several states of the d orbitals, and one of lower symmetry may lie below this one. In our tests in HSE06 one did in four of eight such metals, by 0.04 to 0.21 eV per atom."]}, "notes": ["In a magnetic alloy or element, PBE0 has several states of the d orbitals, and one of lower symmetry may lie below this one. In our tests in HSE06 one did in four of eight such metals, by 0.04 to 0.21 eV per atom.", "PBE0 began from r²SCAN's result, and ran on a coarser k-mesh. Its energy is corrected to the usual mesh by the change that r²SCAN shows between the two, which in a metal leaves it uncertain by 5 to 20 meV per atom.", "Elemental Ni's magnetic order and energy are in doubt, since its d orbitals have several states. In our tests in HSE06, a ferromagnet of lower symmetry lay 0.05 eV per atom below the cubic one that was compared."], "values": {"volume_Å3_per_atom": 17.42, "density_g_per_cm3": 7.26, "band_gap_eV": 0.0, "magnetic_order": "antiferromagnetic", "net_spin_moment_μB_per_formula_unit": 0.0, "largest_atomic_spin_moment_μB": 0.79}, "structure": {"cell": {"a": 5.935}, "sites": [["Ti", "4a", 0, 0, 0], ["Ni", "4c", 0.25, 0.25, 0.25], ["Sb", "4b", 0.5, 0.5, 0.5]], "relaxed_in": "PBE0", "starting_structure": "a measured one from the Crystallography Open Database", "before_relaxation": {"space_group": "F-43m", "cell": {"a": 5.878}, "sites": [["Ti", "4a", 0, 0, 0], ["Ni", "4c", 0.25, 0.25, 0.25], ["Sb", "4b", 0.5, 0.5, 0.5]]}}, "measured": ["Measured at an unlisted temperature: a = 5.878 Å (Acta Physica Polonica, A 44, 147, 1973; COD 1539550). The relaxed volume is 2.9% larger."], "notes_on_the_results": {"notes": ["Relaxed TiNiSb: space group F-43m, 3 atoms in the primitive cell, 17.42 Å³ per atom, 7.26 g/cm³", "Neighbours: Ti has 4 Ni at 2.57 Å and 6 Sb at 2.97 Å. Ni has 4 Sb at 2.57 Å and 4 Ti at 2.57 Å. Sb has 4 Ni at 2.57 Å and 6 Ti at 2.97 Å.", "Formation energy: −0.637 eV per atom, from ω-Ti (space group P6/mmm; PBE0 puts this form 12 meV per atom lower than hcp Ti), fcc Ni (space group Fm-3m, antiferromagnetic in the lowest state that our search found in PBE0, unlike the real metal) and rhombohedral Sb (space group R-3m).", "Magnetism: antiferromagnetic, with no net moment. Spins are opposed in half of the Ti–Ti pairs at 4.20 Å and in all at 5.93 Å. The spins form alternating (111) layers, 3.4 Å apart. The moments within atomic spheres, whose radii are about 0.4 of each atom's shortest bond and so grow with it, are Ti ±0.78, Ni ±0.10 μB. This order is the lowest that a search in r²SCAN found from six collinear starts. In r²SCAN itself, the best order with opposed spins lies 9.1 meV per Ti below parallel spins.", "This order strains the crystal by up to 0.2% and shifts atoms by up to 0.02 Å, which is averaged out in the structure above.", "r²SCAN had relaxed the crystal to 17.26 Å³ per atom.", "Band gap (PBE0): none, so it is a metal. The run keeps the crystal's symmetry, so it would miss a gap that needs orbitals or charges to order."]}, "run_times": {"this_calculation": ["r²SCAN single point, 12 runs: from 3 s (3 atoms, 9×9×9 k-mesh, light settings) to 2.4 min (6 atoms, 864 k-points, spin-polarised) on 4 vCPUs, summing to 7.5 min.", "r²SCAN single point (6 atoms, 2,048 k-points, spin-polarised): 30 s on 16 vCPUs (AMD EPYC).", "r²SCAN relaxation, 2 runs (3 atoms): 9 s (9×9×9 k-mesh, 4 steps) and 40 s (16×16×16 k-mesh, 3 steps) on 4 vCPUs.", "r²SCAN relaxation (6 atoms, 2,048 k-points, spin-polarised, 5 steps): 84 s on 16 vCPUs (AMD EPYC).", "PBE0 single point, 3 runs: from 17 s (3 atoms, 8×8×8 k-mesh) to 11 min (6 atoms, 256 k-points, spin-polarised) on 16 vCPUs (AMD EPYC), summing to 15 min.", "PBE0 relaxation (6 atoms, 256 k-points, spin-polarised, 5 steps): 17 min on 16 vCPUs (AMD EPYC).", "Together these used 9.4 vCPU-hours."]}}